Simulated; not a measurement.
{"formula": "Ac4IrBr5", "space_group": "Immm", "property": "optical response and colour of a metal", "method": {"name": "r²SCAN+rVV10", "program": "dft", "known_error": "In our tests on 21 metals, its reflectance near 633 nm missed the measured one by 4 percentage points in the median, but by 19 to 28 in copper, TiN and AuAl₂, and in an earlier test by 38 in VN."}, "notes": ["The spectrum is that of independent particles, without local fields or spin–orbit coupling. The free electrons' damping isn't calculated, but taken as 0.1 eV. The transitions between bands are smeared by 0.1 eV, and their lifetimes, which would smooth peaks and dips, are left out.", "A reflectance is a flat surface's at normal incidence, and the colour is that of its mirror reflection in daylight. They and ε are means over polarisations. The film is free-standing and has that mean ε, and the sunlight is AM1.5G. The sphere is far smaller than the wavelength, and a value for a range is a mean over photon energy. The dip is the lowest clear local minimum from 390 to 750 nm, and its place is only rough.", "The lowest plasmon is taken as the first energy at which ε₁ rises through zero with an ε₂ under 2, or under 5 if that zero is sharp. The strongest peak of energy loss can lie far higher. Over 8 eV ε₁ often grazes zero, so the plasmon can be many eV wide, and another zero could have counted. Its energy hasn't been tested against measurement."], "caution": "Some of these results are doubtful; see the notes after them.", "values": {"unscreened_plasma_energy_of_free_electrons_eV": 2.0, "least_unscreened_plasma_energy_over_polarisations_eV": 0.64, "polarisation_of_plasmon_and_onset": "along a", "lowest_plasmon_eV": 11.08, "interband_onset_eV": null, "reflectance_percent": {"450 nm": 19, "550 nm": 17, "633 nm": 21, "650 nm": 20}, "permittivity_at_633_nm": {"ε1": 5.0, "ε2": 2.9}, "dip_in_reflectance": {"wavelength_nm": 530, "reflectance_percent": 17}, "interband_ε2": {"0.5 eV": 8.0, "0.75 eV": 4.9, "1 eV": 8.2, "1.25 eV": 6.8, "1.5 eV": 3.2, "2 eV": 3.2, "3 eV": 3.6, "5 eV": 4.3}, "colour_CIELAB": {"L*": 50, "a*": 5, "b*": -1, "C*": 5}, "sunlight_absorbed_by_an_opaque_piece_percent": 73, "daylight_through_a_10_nm_film_percent": 70, "width_of_hyperbolic_range_eV": 0.36, "absorption_of_a_small_sphere_in_water_um2_per_um3": {"400 to 700 nm": 11, "700 to 1350 nm": 12}, "mean_interband_ε2_from_800_to_2500_nm": 6.1}, "structure": {"cell": {"a": 4.255, "b": 8.924, "c": 18.273}, "sites": [["Ac", "4g", 0, 0.2807, 0], ["Ac", "4i", 0, 0, 0.3297], ["Ir", "2c", 0.5, 0.5, 0], ["Br", "2b", 0, 0.5, 0.5], ["Br", "8l", 0, 0.2196, 0.1721]], "relaxed_in": "r²SCAN+rVV10", "starting_structure": "a calculated one from the Alexandria database"}, "ground_state": {"method": "r²SCAN+rVV10", "program": "dft", "energy_above_hull_meV_per_atom": 55, "magnetic_order": "none"}, "notes_on_the_results": {"notes": ["The free electrons' plasma energy is 2.00 eV (3.3 along a, 0.9 along b and 0.6 along c). The plasmon is given for light polarised along a, where the crystal conducts best. That polarisation's ε₁ first rises through zero at 1.84 eV, but with an ε₂ of 2.7 that is too damped to count as a plasmon. With such a loss a zero counts only if its width is under a fifth of its energy, and this one's width is 0.70 eV. The lowest zero that is sharp, or has little loss, is the plasmon at 11.08 eV.", "Up to 8 eV, the mean ε₂ of the transitions between bands has 5 peaks, of which the lowest in energy and the most prominent are 12 at 0.4 eV, 8.1 at 1.0 eV, 4.9 at 3.9 eV and 4.6 at 5.2 eV. For light polarised along a, the ε₂ of the transitions between bands is already over 1 at 0.3 eV, the lowest energy that is looked at, so no onset is given. A clear window, in which it stays under 1 just above the plasmon, is looked for only where the plasmon lies under 5 eV.", "At 633 nm, by axis, ε is 0.87 + 2.4i along a, 8.5 + 3.6i along b and 5.8 + 2.7i along c. Depending on the polarisation, it reflects 15% along a, 26% along b and 20% along c, a contrast of 11 points.", "Between 0.5 and 5 eV, a small sphere of it in water absorbs with its most prominent peak at 1.54 eV, where its cross-section for each volume is 18 μm² per μm³ and ε is −2.8 + 4.4i for the polarisation that absorbs most. By 5 eV that cross-section has risen further, to 28. The sphere's plasmon needs ε₁ near −3.5 and a small ε₂.", "From 0.38 eV to 0.74 eV the crystal is hyperbolic: ε₁ is negative for one polarisation and positive for another, and in both larger in size than ε₂. The loss matters least at 0.59 eV, where ε is −20 + 8.4i along a, 5.5 + 2.2i along b and 4.2 + 10i along c. Its lower end is set by the positive ε₁, and just beyond it ε is 4.1 + 4.2i along b. Its upper end is set by the negative ε₁, and just beyond it ε is −6.5 + 7.0i along a.", "Its free electrons move almost only along one direction. Such a metal often opens a gap by a Peierls distortion, which needs a larger cell or less symmetry than the relaxation allows.", "The remaining notes are on the crystal's structure and ground state.", "The crystal's relaxation began in space group C2/m with 10 atoms in the primitive cell, and ended within 0.03 Å of the higher symmetry of space group Immm."]}, "run_times": {"this_property": ["r²SCAN+rVV10 single point with independent-particle optics (10 atoms, 200 k-points, 145 empty bands, k·p interpolation between the k-points): 49 min on 16 vCPUs (Intel Xeon)."]}}